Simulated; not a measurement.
{"formula": "MgSn5Te6", "space_group": "C2/m", "property": "spin–orbit splittings at the band edges", "method": {"name": "r²SCAN with spin–orbit coupling", "program": "dft", "known_error": "In our tests on 11 semiconductors with no atom heavier than tellurium, r²SCAN's split-off energies were typically 5% under the measured ones (in Carrier and Wei, arXiv:cond-mat/0403409), while its gaps are usually too narrow, and its spin splittings have had only one test against measurement (Sakano et al., arXiv:1205.3005)."}, "notes": ["The bands, and so the gap, were made self-consistent with spin–orbit coupling, with no atom moved.", "The crystal has an inversion, which with time reversal keeps every level twofold, so no band's spins are split.", "Coordinates of k are in the reciprocal axes of the conventional cell."], "caution": "The crystal's structure or ground state is in some doubt; see the notes after the results.", "structure": {"cell": {"a": 7.681, "b": 13.292, "c": 7.7, "beta": 109.5}, "sites": [["Mg", "2a", 0, 0, 0], ["Sn", "2d", 0, 0.5, 0.5], ["Sn", "4g", 0, 0.3329, 0], ["Sn", "4h", 0, 0.166, 0.5], ["Te", "4i", 0.2407, 0, 0.7546], ["Te", "8j", 0.2408, 0.1602, 0.2406]], "relaxed_in": "r²SCAN+rVV10", "starting_structure": "a calculated one from the Alexandria database"}, "values": {"r²SCAN_gap_without_the_coupling_eV": 0.23, "r²SCAN_gap_with_the_coupling_eV": 0.19, "valence_top_at": "zone-boundary point k = (0, 1, 0)", "conduction_bottom_at": "zone-boundary point k = (0, 1, 0.5)", "valence_spin_splitting_meV": 0, "valence_spin_splitting_coefficient_α_eV_Å": 0, "conduction_spin_splitting_meV": 0, "conduction_spin_splitting_coefficient_α_eV_Å": 0}, "ground_state": {"method": "r²SCAN+rVV10", "program": "dft", "energy_above_hull_meV_per_atom": 20, "magnetic_order": "none"}, "notes_on_the_results": {"notes": ["Without the coupling, neither edge is a threefold level that lies clear of the other bands, so no split-off energy is given.", "The remaining notes are on the crystal's structure and ground state.", "In r²SCAN+rVV10, a gap as narrow as this crystal's is often half the real one, or less."]}, "run_times": {"this_property": ["r²SCAN single point, 2 runs (12 atoms): 15 s (3×3×3 k-mesh) and 33 s (96 k-points) on 4 vCPUs (Intel Xeon).", "r²SCAN single point with band energies, 2 runs (12 atoms, 4×4×4 k-mesh): 13 s (bands at 95 k-points) and 14 s (bands at 58 k-points) on 16 vCPUs.", "r²SCAN single point with band energies (12 atoms, 4×4×4 k-mesh, bands at 22 k-points): 33 s on 4 vCPUs (Intel Xeon).", "r²SCAN+SOC single point with band energies (12 atoms, 36 k-points, with a search for the band edges over many further k-points): 19 s on 16 vCPUs (AMD EPYC).", "Together these used 18 vCPU-minutes."]}}